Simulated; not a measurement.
{"formula": "ZrNi5Si", "space_group": "P4/mmm", "property": "optical response and colour of a metal", "method": {"name": "r²SCAN", "program": "dft", "known_error": "In our tests on 21 metals, its reflectance near 633 nm missed the measured one by 4 percentage points in the median, but by 19 to 28 in copper, TiN and AuAl₂, and in an earlier test by 38 in VN."}, "notes": ["The spectrum is that of independent particles, without local fields or spin–orbit coupling. The free electrons' damping isn't calculated, but taken as 0.1 eV. The transitions between bands are smeared by 0.1 eV, and their lifetimes, which would smooth peaks and dips, are left out.", "A reflectance is a flat surface's at normal incidence, and the colour is that of its mirror reflection in daylight. They and ε are means over polarisations. The film is free-standing and has that mean ε, and the sunlight is AM1.5G. The sphere is far smaller than the wavelength, and a value for a range is a mean over photon energy.", "The lowest plasmon is taken as the first energy at which ε₁ rises through zero with an ε₂ under 2, or under 5 if that zero is sharp. The strongest peak of energy loss can lie far higher. Over 8 eV ε₁ often grazes zero, so the plasmon can be many eV wide, and another zero could have counted. Its energy hasn't been tested against measurement."], "values": {"unscreened_plasma_energy_of_free_electrons_eV": 2.74, "least_unscreened_plasma_energy_over_polarisations_eV": 2.55, "polarisation_of_plasmon_and_onset": "none, as they are those of the mean ε", "lowest_plasmon_eV": 16.71, "interband_onset_eV": null, "reflectance_percent": {"450 nm": 59, "550 nm": 63, "633 nm": 63, "650 nm": 64}, "permittivity_at_633_nm": {"ε1": -1.5, "ε2": 35}, "interband_ε2": {"0.5 eV": 15, "0.75 eV": 22, "1 eV": 32, "1.25 eV": 42, "1.5 eV": 41, "2 eV": 33, "3 eV": 16, "5 eV": 10}, "plasmonic_quality_−ε1/ε2_at_633_nm": 0.04, "colour_CIELAB": {"L*": 83, "a*": 0, "b*": 3, "C*": 3}, "sunlight_absorbed_by_an_opaque_piece_percent": 40, "daylight_through_a_10_nm_film_percent": 14, "width_of_hyperbolic_range_eV": 0.0, "absorption_of_a_small_sphere_in_water_um2_per_um3": {"400 to 700 nm": 11, "700 to 1350 nm": 2.5}, "mean_interband_ε2_from_800_to_2500_nm": 31}, "structure": {"cell": {"a": 3.714, "c": 6.37}, "sites": [["Zr", "1a", 0, 0, 0], ["Ni", "1c", 0.5, 0.5, 0], ["Ni", "4i", 0, 0.5, 0.2925], ["Si", "1d", 0.5, 0.5, 0.5]], "relaxed_in": "r²SCAN", "starting_structure": "a guess, made by putting other elements into a known structure and scaling its cell"}, "ground_state": {"method": "r²SCAN", "program": "dft", "energy_above_hull_meV_per_atom": 112, "magnetic_order": "none"}, "notes_on_the_results": {"notes": ["The free electrons' plasma energy is 2.74 eV (2.8 across c and 2.5 along c). The mean ε₁ first rises through zero at 0.37 eV, but with an ε₂ of 25 that is too damped to count as a plasmon. The lowest zero that is sharp, or has little loss, is the plasmon at 16.71 eV.", "Up to 8 eV, the mean ε₂ of the transitions between bands has a local peak of 42 at 1.4 eV. It is already over 1 at 0.3 eV, the lowest energy that is looked at, so no onset is given. A clear window, in which it stays under 1 just above the plasmon, is looked for only where the plasmon lies under 5 eV.", "At 633 nm, by axis, ε is −2.9 + 34i across c and 1.4 + 38i along c.", "The absorption of a small sphere of it in water has no strong, clear peak between 0.5 and 5 eV, but rises to 54 μm² per μm³ by 5 eV. The sphere's plasmon needs ε₁ near −3.5 and a small ε₂.", "From 4.13 eV to 4.56 eV, ε₁ is negative for one polarisation and positive for another, and that is the widest of several such stretches. But to count as hyperbolic it has to be larger in size than ε₂ in both, and no such range is 0.05 eV wide. Within that stretch it comes nearest at 4.44 eV, where ε is −2.8 + 14i across c and 0.90 + 12i along c."]}, "run_times": {"this_property": ["r²SCAN single point with independent-particle optics (7 atoms, 640 k-points, 320-point k-mesh for the optics, 113 bands, k·p interpolation between the k-points): 77 s on 4 vCPUs (AMD EPYC)."]}}